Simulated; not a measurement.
{"formula": "TlBiVI6", "space_group": "P312", "property": "effective masses", "method": {"name": "r²SCAN+U+rVV10 without spin–orbit coupling or phonons, as the bare bands' conductivity masses, averaged over each edge's carriers at 300 K", "program": "The DFT code and BoltzTraP2 26.3.1"}, "notes": ["A carrier's mass is the harmonic mean over directions.", "The distance to the next band is the least at one k-point, among the states within 0.1 eV of the edge.", "The masses are averaged over magnetic domains.", "Spin–orbit coupling on its heavy atoms can change the masses markedly.", "The moments are held in their order, which a real crystal may have lost at 300 K. Another order, even of nearly the same energy, can halve or double a heavy mass.", "These masses can depend strongly on the U, and with the same U two codes differed by a quarter in one of our tests. Real carriers in such a crystal may hop as small polarons, which are left out.", "The remaining notes are on the crystal's structure and ground state.", "In our tests on five chlorides and bromides, the gap in r²SCAN with a U was up to 1.5 eV too narrow.", "With spin–orbit coupling a gap in r²SCAN+U+rVV10 is usually too narrow, so it needn't be nearer the real one than the gap without.", "r²SCAN+U+rVV10 can choose the wrong magnetic order, or give one to a crystal that really has none."], "caution": "Some of these results are doubtful; see the notes after them.", "structure": {"cell": {"a": 7.641, "c": 7.368}, "sites": [["Tl", "1a", 0, 0, 0], ["Bi", "1d", "1/3", "2/3", 0.5], ["V", "1f", "2/3", "1/3", 0.5], ["I", "6l", 0.3758, 0.0208, 0.2675]], "relaxed_in": "r²SCAN+U+rVV10 (U = 1 eV on V)", "starting_structure": "a calculated one from the Alexandria database"}, "values": {"electron_mass_mₑ": 0.83, "electron_masses_by_direction_mₑ": {"in the ab plane": 0.98, "along c": 0.63}, "electron_density_of_states_mass_mₑ": 3.4, "effective_density_of_conduction_states_at_300_K_per_cm3": 1.6e+20, "distance_to_the_next_conduction_band_of_its_spin_eV": 0.0, "hole_mass_mₑ": 10, "hole_masses_by_direction_mₑ": {"in the ab plane": 10, "along c": 9.5}, "hole_density_of_states_mass_mₑ": 8.7, "effective_density_of_valence_states_at_300_K_per_cm3": 6.5e+20, "distance_to_the_next_valence_band_of_its_spin_eV": 0.0}, "ground_state": {"method": "r²SCAN+U+rVV10", "program": "dft", "energy_above_hull_meV_per_atom": 45, "magnetic_order": "antiferromagnetic"}, "notes_on_the_results": {"notes": ["The magnetic cell is twice as large as the crystal's primitive cell. That folds the bands, so the next band can be the same one, brought from another wavevector.", "The remaining notes are on the crystal's structure and ground state.", "The spins lie 7.4 Å or more apart and hardly couple, so they would be paramagnetic at all but the lowest temperatures.", "The ground state's band edges weren't searched for again with spin–orbit coupling, so its gap with that may be too wide."], "on_the_method": {"known_error": "We have no test on magnets or on bands as narrow as its holes', whose masses depend strongly on the functional and the U, and whose real carriers often hop as small polarons."}}, "run_times": {"this_property": ["r²SCAN+U+rVV10 single point with band energies, 7 runs (18 atoms, 96 k-points, spin-polarised): from 65 s (bands at 2 k-points) to 13 min (bands at 320 k-points) on 16 vCPUs, summing to 40 min.", "BoltzTraP2, band interpolation and Boltzmann transport (18 atoms, 16 bands, 653 irreducible k-points): 20 s on 4 vCPUs (AMD EPYC).", "Together these used 11 vCPU-hours."]}}